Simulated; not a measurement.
{"formula": "Mg2Co2Ge", "space_group": "P4/mbm", "property": "magnetic moments under pressure", "method": {"name": "r²SCAN, from cells of slightly less and more volume with the shape and atoms relaxed, at 0 K", "program": "dft", "known_error": "In our tests of r²SCAN on three strongly magnetic metals, the net moment's fall with pressure was within 12% of the measured one in two of them, but three times too small in YFe₂, and in 29 crystals whose d ln m/d ln V was 1 or more, another meta-GGA found no magnetic order in half, and typically differed by a factor of two in the rest."}, "notes": ["The remaining notes are on the crystal's structure and ground state.", "r²SCAN puts the magnetic metals Cr, Fe and Co too low in energy beside many of their compounds, so one that has been made can seem unstable, most of all where that element is among its competing phases.", "r²SCAN can give a metal moments that are too large, or that the real one lacks, and can choose the wrong order."], "values": {"log_moment_slope_with_log_volume": 1.99, "hydrostatic_bulk_modulus_GPa": 90.6}, "structure": {"cell": {"a": 5.952, "c": 4.255}, "sites": [["Mg", "4g", 0.1692, 0.6692, 0], ["Co", "4h", 0.3674, 0.8674, 0.5], ["Ge", "2b", 0, 0, 0.5]], "relaxed_in": "r²SCAN", "starting_structure": "a calculated one from the Alexandria database"}, "ground_state": {"method": "r²SCAN", "program": "dft", "energy_above_hull_meV_per_atom": 168, "magnetic_order": "antiferromagnetic"}, "notes_on_the_results": {"notes": ["With 2% less and more volume (steps of 0.02 in ln V), and the shape and atoms relaxed, in the same magnetic order, the pressure changes by +1.88 and −1.75 GPa, which is a bulk modulus of 90.6 GPa. Each 1% of volume changes a by 0.28% and c by 0.43%.", "The integral of the spin density's size, which is 0.65 μB per atom, changes by −4.17% when squeezed and by +3.79% when stretched, so d ln m/d ln V is 1.99."]}, "run_times": {"this_property": ["r²SCAN relaxation in a fixed cell, 5 runs (20 atoms, 294 k-points, spin-polarised): from 32 s (1 step) to 61 s (3 steps) on 16 vCPUs (AMD EPYC), summing to 4.0 min."]}}